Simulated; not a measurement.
{"formula": "Hf2Zr4Ti", "space_group": "C2/m", "property": "orbital make-up of the electronic states", "method": {"name": "r²SCAN, with Löwdin's projections of the states", "program": "our DFT code", "known_error": "In our tests on 61 crystals, our DFT code and VASP agreed within 0.05 eV on a centre and 1 point on a share nine times in ten, but another choice of orbitals often changes a share by 10 to 60% of itself, and typically moves a centre by 0.1 eV, or by 0.3 for an early metal's d and 0.7 for a metal's p."}, "notes": ["Our DFT code projects the states on free atoms' orbitals, made orthogonal by Löwdin's method, and our own script averages over energy, so counts and shares are approximate.", "A shell's centre is the mean energy of the middle 80% of its filled states, over all its element's atoms, and its marks are the means around their 10% and 90% points. Its count includes its share of the bonds, so a formally empty shell has one too.", "Energies are from the Fermi level, and states are counted down to −17 eV. A shell may have gaps between its marks, so its centre is a mean and needn't be a level. Weight in a distant band can pull a mark far out, and the centre too.", "Densities of states are of both spins, and are converged to about 5%, except beside narrow peaks and in dips. Those at the Fermi level are averaged over about 0.1 eV, so beside a steep edge they take in its tail.", "The rest of the states lies in shells that aren't named, such as most elements' outer s, or in no orbital, as between the atoms. Most metals' empty p shells aren't projected on, so their neighbours' counts and shares take in part of that weight.", "These states are calculated without spin–orbit coupling, which would split Hf 5d.", "The remaining notes are on the crystal's structure and ground state.", "r²SCAN can give a metal moments that are too large, or that the real one lacks, and can choose the wrong order."], "values": {"filled_shells": {"Hf 5d": {"electrons_per_atom": 3.0, "centre_eV": -1.48, "lower_mark_eV": -3.0, "upper_mark_eV": -0.3}, "Zr 4d": {"electrons_per_atom": 3.2, "centre_eV": -1.41, "lower_mark_eV": -2.8, "upper_mark_eV": -0.3}, "Ti 3d": {"electrons_per_atom": 2.8, "centre_eV": -1.11, "lower_mark_eV": -2.3, "upper_mark_eV": -0.2}}, "states_at_the_fermi_level_per_eV_per_atom": 1.37, "mean_states_per_eV_per_atom_in_ranges_from_the_fermi_level": {"−1.5 to 0 eV": 1.24, "−0.3 to 0 eV": 1.45, "0 to 0.3 eV": 1.33, "0 to 1.5 eV": 1.29}, "shares_at_the_fermi_level_percent": {"Zr 4d": 47, "Hf 5d": 23, "Ti 3d": 15, "the rest": 15}, "states_at_the_fermi_level_per_eV_per_atom_of_its_element": {"Hf 5d": 1.11, "Zr 4d": 1.12, "Ti 3d": 1.42}}, "structure": {"cell": {"a": 10.513, "b": 3.19, "c": 9.325, "beta": 94.68}, "sites": [["Hf", "4i", 0.1425, 0, 0.5666], ["Zr", "4i", 0.2928, 0, 0.1399], ["Zr", "4i", 0.4289, 0, 0.7219], ["Ti", "2a", 0, 0, 0]], "relaxed_in": "r²SCAN", "starting_structure": "a calculated one from the Alexandria database"}, "ground_state": {"method": "r²SCAN", "program": "our DFT code", "energy_above_hull_meV_per_atom": 117, "magnetic_order": "antiferromagnetic"}, "notes_on_the_results": {"notes": ["Within 1.5 eV of the Fermi level the density of states, per eV and atom and averaged over about 0.1 eV, is highest (1.49) at +0.55 eV. Within 1.5 eV of the Fermi level it is lowest (1.04) at +1.20 eV."]}, "run_times": {"this_property": ["Our DFT code, r²SCAN single point with density of states (14 atoms, 168 k-points, 1,001-point k-mesh for the density of states, spin-polarised): 1.9 min on 16 vCPUs (AMD EPYC)."]}}